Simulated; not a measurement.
{"formula": "WS1.273Te0.727", "space_group": "R3m", "property": "random alloy", "of": {"alloy": "W(S1-xTex)2", "x": 0.364}, "method": {"name": "r²SCAN+rVV10 on a special quasirandom cell of 99 atoms, at 0 K and without the entropy of mixing; the gap is HSE06's without spin–orbit coupling, self-consistent on one k-point, plus what a dense mesh adds in the end members, and with degenerate band edges averaged", "program": "The DFT code, and icet 4.0 for the arrangement", "known_error": "In our tests on 150 semiconductors to which it gave 1 to 4 eV, HSE06 missed the measured gap by 0.3 eV on average, and was up to about 1 eV too narrow in ionic ones; in 15 alloys, mostly of tetrahedral semiconductors, its bowing was 0.2 eV off on average."}, "notes": ["A point with no name holds a band edge of an end member, and in the alloy may lie on a valley's slope.", "The gap with spin–orbit coupling is HSE06's, less the 0.13 eV that the coupling takes from the end members' gaps in r²SCAN+rVV10, in proportion.", "The distances are means over each shared site's 3 nearest atoms.", "Te is spread evenly over 2 kinds of site, though real atoms may prefer one.", "The formation energy is relative to bcc W, orthorhombic S₈ and trigonal Te.", "Coordinates of k are in the reciprocal axes of the conventional cell."], "values": {"band_gap_eV": 1.59, "band_gap_with_spin_orbit_eV": 1.46, "gap_type": "indirect", "valence_top_at": "zone-boundary point k = (0, 0, 1.5)", "conduction_bottom_at": "near k = (0.17, 0.17, 0)", "least_direct_gap_eV": 1.93, "gaps_to_the_conduction_edge_at_other_points_eV": {"near k = (0.33, 0.33, 0.5)": 1.65, "near k = (0.33, 0.33, 0)": 1.68}, "bowing_at_this_x_eV": -0.19, "end_members_gaps_in_this_structure_eV": {"WS2": 1.6, "WTe2": 1.41}, "mixing_energy_meV_per_atom": 29.7, "interaction_parameter_eV_per_shared_site": 0.193, "formation_energy_eV_per_atom": -0.582, "density_g_per_cm3": 8.15, "volume_Å3_per_atom": 21.56, "volume_above_vegards_law_percent": 4.1, "mean_nearest_neighbour_distances_Å": {"W–S": 2.41, "W–Te": 2.72}}, "structure": {"cell": {"a": 3.288, "c": 20.747}, "sites": [["W", "3a", 0, 0, 0], [{"S": 0.636, "Te": 0.364}, "3a", 0, 0, 0.2535], [{"S": 0.636, "Te": 0.364}, "3a", 0, 0, 0.4132]], "relaxed_in": "r²SCAN+rVV10", "starting_structure": "one between the relaxed WS2 and WTe2, both begun in the structure of WS2, which is a measured one from the Crystallography Open Database"}, "ground_state": {"method": "r²SCAN+rVV10", "program": "dft", "energy_above_hull_meV_per_atom": 43}, "notes_on_the_results": {"notes": ["Among measured and predicted phases the hull is of WS2 (P6_3/mmc) and WTe2 (Pmn2_1), and lies 13 meV per atom below the end members in this structure, from which the mixing energy is taken.", "The structure is the supercell's average, in WS2's symmetry, and the atoms lie up to 0.39 Å from its sites. A learned potential took the relaxation's first steps, and DFT finished it."]}, "run_times": {"this_property": ["r²SCAN+rVV10 single point, 2 runs (3 atoms): 2 s (108 k-points) and 14 s (196 k-points, spin-polarised) on 4 vCPUs (AMD EPYC).", "r²SCAN+rVV10 relaxation, 2 runs (3 atoms): 5 s (722 k-points, 4 steps) and 8 s (196 k-points, 7 steps) on 4 vCPUs.", "r²SCAN+rVV10 single point with band energies, 2 runs (3 atoms, 196 k-points): 3 s (bands at 37 k-points) and 4 s (bands at 151 k-points) on 4 vCPUs (AMD EPYC).", "r²SCAN+rVV10+SOC single point with band energies, 2 runs (3 atoms, 108 k-points): 3 s (bands at 11 k-points) and 3 s (with a search for the band edges over many further k-points) on 4 vCPUs (AMD EPYC).", "The learned potential PET-MAD, first guess at the structure, which DFT may not use (3 atoms): 17 s on 4 vCPUs (AMD EPYC).", "r²SCAN+rVV10 single point, 3 runs (3 atoms): from 9 s (121 k-points, spin-polarised) to 15 s (264 k-points) on 4 vCPUs (Intel Xeon), summing to 34 s.", "r²SCAN+rVV10 relaxation, 2 runs (3 atoms): 17 s (578 k-points, 5 steps) and 19 s (121 k-points, 7 steps) on 4 vCPUs (Intel Xeon).", "r²SCAN+rVV10 relaxation (99 atoms, 2×2×2 k-mesh, 7 steps): 3.6 min on 16 vCPUs (Intel Xeon).", "r²SCAN+rVV10 single point with band energies, 4 runs (3 atoms): from 7 s (33 k-points, bands at 4 k-points) to 9 s (196 k-points, bands at 95 k-points) on 4 vCPUs (Intel Xeon), summing to 32 s.", "r²SCAN+rVV10 single point with band energies (99 atoms, 1 k-point, bands at 10 k-points): 1.9 min on 16 vCPUs (Intel Xeon).", "The learned potential PET-MAD, relaxations of the shaken end members, with the choice of their supercell (99 atoms): 44 s on 4 vCPUs (AMD EPYC).", "HSE06 single point with band energies, 4 runs (3 atoms, bands at 4 k-points): from 10 s (33 k-points) to 22 s (256 k-points) on 16 vCPUs (Intel Xeon), summing to 70 s.", "icet and the learned potential PET-MAD, search for a special quasirandom structure, and its relaxation to start DFT from (99 atoms): 2.7 min on 4 vCPUs (AMD EPYC).", "r²SCAN+rVV10+SOC single point with band energies, 2 runs (3 atoms, 33 k-points, bands at 4 k-points): 8 to 15 s each on 4 vCPUs (Intel Xeon).", "HSE06 single point with unfolded bands (99 atoms, 1 k-point, bands at 4 k-points): 36 min on 32 vCPUs (Intel Xeon).", "Together these used 21 vCPU-hours.", "Of these, the runs added for a random alloy's supercell (methods run: r²SCAN+rVV10, a learned potential, HSE06, r²SCAN+rVV10+SOC) used 21 vCPU-hours.", "A calculation may also rest on runs that weren't added for it.", "Its runs, timed or not, include those on its pure end members."]}}